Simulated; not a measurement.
{"material": "Al₀.₁₈₇₅Ga₀.₈₁₂₅N/Al₀.₉₃₇₅Ga₀.₀₆₂₅N on AlN(0001)", "family": "junctions of wurtzite nitrides and oxides", "design": {"substrate": "AlN", "face": "0001", "first": "Al0.1875Ga0.8125N", "second": "Al0.9375Ga0.0625N"}, "junction": "Al₀.₁₈₇₅Ga₀.₈₁₂₅N/Al₀.₉₃₇₅Ga₀.₀₆₂₅N on AlN(0001)", "substrate": "AlN", "face": "0001", "method": "VASP. Each layer is strained to the substrate's lattice and relaxed in r²SCAN+rVV10. Its band edges are HSE06's, plus the shift that spin–orbit coupling gives the valence edge in r²SCAN. A superlattice of the two, relaxed in r²SCAN, lines them up. An alloy's conduction edge is the centre of its lowest unfolded valley.", "check_against_measurements": {"summary": "Against ten measured wurtzite junctions, all with GaN or ZnO as one side, changes in the barrier for holes were worse than predicting none. That comes from ScAlN on GaN, which missed a second-hand value (Jin et al., 2020, as quoted by Lonergan et al., 2026) by 0.79 eV. Our DFT code gives the same barrier within 0.01, and the cause is unchecked. Scandium was left out of these rules after that was seen. The other nine missed by 0.07 on average, where their measured barriers average only 0.11 and none is over 0.25, so they miss the bar too. Of four barriers for electrons, two came out at about half the measured value, and one at over twice it. Larger barriers are unchecked, and the gaps weren't scored.", "properties": {"barrier for electrons": {"bar": "missed, with only four measured junctions against the six needed, which were 0.18 eV off on barriers that average 0.33", "least_change_taken_as_resolved": "0.35 eV"}, "barrier for holes": {"bar": "missed, with an error in a change of 0.25 eV, or 0.09 without one junction with scandium, where predicting no change has 0.17 and the bar is half of that", "least_change_taken_as_resolved": "0.35 eV"}}, "failed": {"barrier for holes, counting one junction with scandium, which was then left out of the family": "an error in a change of 0.25 eV, against a bar of 0.09 and 0.17 for predicting no change"}}, "limits": "The atoms are at rest and the interfaces abrupt. Each layer is taken as coherent and uniform, whether or not it could be grown so. This method's gaps are mostly too small, by up to about 0.3 eV in cubic III–V compounds, 0.5 in cubic II–VI ones and 0.9 in ZnO, so it can close a narrow gap that is really open. On this polar face the layers' polarisation gives them fields. The barriers are the steps at the interfaces, without those. An alloy's small cell can split its top valence bands without any strain, which lifts its valence edge. The small cell also mixes the valleys, so the conduction edge can lie 0.3 eV above the cell's lowest level, and is then uncertain by about 0.1. The line-up is the mean over two cuts of the alloy's cell, of which the first is shown.", "definition": "A barrier is the step in energy that a carrier meets in passing from the first layer into the second, as the mean of the superlattice's two interfaces. For electrons it is the second layer's conduction edge less the first's, and for holes the first layer's valence edge less the second's.", "barriers_eV": {"HSE06": {"electrons": 1.072, "holes": 0.708}, "HSE06 with spin–orbit coupling": {"electrons": 1.072, "holes": 0.709}}, "alignment_as_calculated": "of type I, with both carriers in the first layer", "fields_along_0001_in_the_superlattices_layers_MV_per_cm": [-4.3, 4.4], "first_layer": {"material": "Al0.1875Ga0.8125N", "cell": "one special quasirandom structure of 32 atoms", "unstrained_a_by_Vegards_law_A": 3.167, "mean_strain_in_plane_percent": -2.05, "strain_along_growth_axis_percent": 1.1, "mean_tensile_stress_in_plane_GPa": -9.9, "mean_bond_lengths_A": {"Al–N": 1.876, "Ga–N": 1.926}, "band_gap_eV": {"HSE06": 3.694, "HSE06 with spin–orbit coupling": 3.693}, "HSE06_valleys_above_conduction_edge_eV": {"Γ": [0.0], "U": [1.72, 1.75, 1.72], "K": [2.28], "M": [2.92, 2.97, 2.92]}, "r2SCAN_splitting_of_top_two_valence_bands_by_strain_and_the_cells_low_symmetry_eV": 0.01, "structure_before_relaxing": {"cell_A": [[6.204, 0.0, 0.0], [-3.102, 5.373, 0.0], [0.0, 0.0, 10.413]], "symbols": ["Al", "N", "Ga", "N", "Ga", "N", "Ga", "N", "Ga", "N", "Ga", "N", "Ga", "N", "Ga", "N", "Al", "N", "Ga", "N", "Ga", "N", "Ga", "N", "Ga", "N", "Al", "N", "Ga", "N", "Ga", "N"], "positions_A": [[-0.0, 1.791, 1.302], [-0.0, 1.791, 3.254], [1.551, 0.895, 3.905], [1.551, 0.895, 0.651], [-0.0, 1.791, 6.508], [-0.0, 1.791, 8.46], [1.551, 0.895, 9.111], [1.551, 0.895, 5.857], [-1.551, 4.477, 1.302], [-1.551, 4.477, 3.254], [-0.0, 3.582, 3.905], [-0.0, 3.582, 0.651], [-1.551, 4.477, 6.508], [-1.551, 4.477, 8.46], [-0.0, 3.582, 9.111], [-0.0, 3.582, 5.857], [3.102, 1.791, 1.302], [3.102, 1.791, 3.254], [4.653, 0.895, 3.905], [4.653, 0.895, 0.651], [3.102, 1.791, 6.508], [3.102, 1.791, 8.46], [4.653, 0.895, 9.111], [4.653, 0.895, 5.857], [1.551, 4.477, 1.302], [1.551, 4.477, 3.254], [3.102, 3.582, 3.905], [3.102, 3.582, 0.651], [1.551, 4.477, 6.508], [1.551, 4.477, 8.46], [3.102, 3.582, 9.111], [3.102, 3.582, 5.857]]}, "structure_after_relaxing": {"cell_A": [[6.204, 0.0, 0.0], [-3.102, 5.373, 0.0], [0.0, 0.0, 10.397]], "symbols": ["Al", "N", "Ga", "N", "Ga", "N", "Ga", "N", "Ga", "N", "Ga", "N", "Ga", "N", "Ga", "N", "Al", "N", "Ga", "N", "Ga", "N", "Ga", "N", "Ga", "N", "Al", "N", "Ga", "N", "Ga", "N"], "positions_A": [[-0.0, 1.789, 1.3], [-0.0, 1.792, 3.18], [1.552, 0.903, 3.887], [1.554, 0.933, 0.688], [0.0, 1.788, 6.511], [-0.0, 1.788, 8.449], [1.553, 0.898, 9.13], [1.551, 0.898, 5.828], [-1.553, 4.476, 1.319], [-1.584, 4.458, 3.262], [-0.0, 3.575, 3.899], [0.0, 3.545, 0.663], [-1.558, 4.475, 6.495], [-1.553, 4.481, 8.443], [-0.0, 3.583, 9.116], [0.0, 3.579, 5.839], [3.102, 1.792, 1.312], [3.102, 1.831, 3.203], [4.652, 0.903, 3.887], [4.65, 0.933, 0.688], [3.102, 1.796, 6.498], [3.102, 1.791, 8.438], [4.651, 0.898, 9.13], [4.653, 0.898, 5.828], [1.553, 4.476, 1.319], [1.585, 4.458, 3.262], [3.102, 3.574, 3.89], [3.102, 3.542, 0.659], [1.558, 4.475, 6.495], [1.553, 4.481, 8.443], [3.102, 3.58, 9.119], [3.102, 3.579, 5.778]]}}, "second_layer": {"material": "Al0.9375Ga0.0625N", "cell": "one special quasirandom structure of 32 atoms", "unstrained_a_by_Vegards_law_A": 3.107, "mean_strain_in_plane_percent": -0.16, "strain_along_growth_axis_percent": 0.13, "mean_tensile_stress_in_plane_GPa": -0.7, "mean_bond_lengths_A": {"Al–N": 1.887, "Ga–N": 1.938}, "band_gap_eV": {"HSE06": 5.474, "HSE06 with spin–orbit coupling": 5.474}, "HSE06_valleys_above_conduction_edge_eV": {"Γ": [0.0], "U": [0.77, 0.77, 0.77], "K": [0.87], "M": [1.62, 1.62, 1.62]}, "r2SCAN_splitting_of_top_two_valence_bands_by_strain_and_the_cells_low_symmetry_eV": 0.139, "structure_before_relaxing": {"cell_A": [[6.204, 0.0, 0.0], [-3.102, 5.373, 0.0], [0.0, 0.0, 9.976]], "symbols": ["Al", "N", "Al", "N", "Al", "N", "Al", "N", "Al", "N", "Al", "N", "Al", "N", "Al", "N", "Al", "N", "Al", "N", "Al", "N", "Al", "N", "Al", "N", "Al", "N", "Al", "N", "Ga", "N"], "positions_A": [[-0.0, 1.791, 1.247], [-0.0, 1.791, 3.117], [1.551, 0.895, 3.741], [1.551, 0.895, 0.623], [-0.0, 1.791, 6.235], [-0.0, 1.791, 8.105], [1.551, 0.895, 8.729], [1.551, 0.895, 5.611], [-1.551, 4.477, 1.247], [-1.551, 4.477, 3.117], [-0.0, 3.582, 3.741], [-0.0, 3.582, 0.623], [-1.551, 4.477, 6.235], [-1.551, 4.477, 8.105], [-0.0, 3.582, 8.729], [-0.0, 3.582, 5.611], [3.102, 1.791, 1.247], [3.102, 1.791, 3.117], [4.653, 0.895, 3.741], [4.653, 0.895, 0.623], [3.102, 1.791, 6.235], [3.102, 1.791, 8.105], [4.653, 0.895, 8.729], [4.653, 0.895, 5.611], [1.551, 4.477, 1.247], [1.551, 4.477, 3.117], [3.102, 3.582, 3.741], [3.102, 3.582, 0.623], [1.551, 4.477, 6.235], [1.551, 4.477, 8.105], [3.102, 3.582, 8.729], [3.102, 3.582, 5.611]]}, "structure_after_relaxing": {"cell_A": [[6.204, 0.0, 0.0], [-3.102, 5.373, 0.0], [0.0, 0.0, 9.979]], "symbols": ["Al", "N", "Al", "N", "Al", "N", "Al", "N", "Al", "N", "Al", "N", "Al", "N", "Al", "N", "Al", "N", "Al", "N", "Al", "N", "Al", "N", "Al", "N", "Al", "N", "Al", "N", "Ga", "N"], "positions_A": [[0.0, 1.791, 1.232], [0.0, 1.791, 3.129], [1.549, 0.896, 3.728], [1.552, 0.895, 0.638], [0.0, 1.791, 6.221], [0.0, 1.791, 8.125], [1.551, 0.896, 8.717], [1.548, 0.897, 5.622], [-1.545, 4.481, 1.244], [-1.548, 4.479, 3.139], [0.0, 3.58, 3.728], [-0.0, 3.583, 0.638], [-1.549, 4.479, 6.21], [-1.517, 4.497, 8.103], [-0.0, 3.581, 8.717], [0.0, 3.578, 5.622], [3.102, 1.784, 1.244], [3.102, 1.788, 3.139], [4.655, 0.896, 3.728], [4.652, 0.895, 0.638], [3.102, 1.788, 6.21], [3.102, 1.751, 8.103], [4.653, 0.896, 8.717], [4.656, 0.897, 5.622], [1.545, 4.481, 1.244], [1.548, 4.479, 3.139], [3.102, 3.582, 3.724], [3.102, 3.582, 0.699], [1.549, 4.479, 6.21], [1.517, 4.497, 8.103], [3.102, 3.582, 8.725], [3.102, 3.582, 5.625]]}}, "superlattice_before_relaxing": {"cell_A": [[6.204, 0.0, 0.0], [-3.102, 5.373, 0.0], [0.0, 0.0, 30.565]], "symbols": ["Al", "N", "Ga", "N", "Ga", "N", "Ga", "N", "Ga", "N", "Ga", "N", "Ga", "N", "Ga", "N", "Al", "N", "Ga", "N", "Ga", "N", "Ga", "N", "Ga", "N", "Al", "N", "Ga", "N", "Ga", "N", "Al", "N", "Ga", "N", "Ga", "N", "Ga", "N", "Al", "N", "Ga", "N", "Ga", "N", "Al", "N", "Al", "N", "Al", "N", "Al", "N", "Al", "N", "Al", "N", "Al", "N", "Al", "N", "Al", "N", "Al", "N", "Al", "N", "Al", "N", "Al", "N", "Al", "N", "Al", "N", "Al", "N", "Ga", "N", "Al", "N", "Al", "N", "Al", "N", "Al", "N", "Al", "N", "Al", "N", "Al", "N", "Al", "N"], "positions_A": [[-0.0, 1.789, 1.3], [-0.0, 1.792, 3.18], [1.552, 0.903, 3.887], [1.554, 0.933, 0.688], [0.0, 1.788, 6.511], [-0.0, 1.788, 8.449], [1.553, 0.898, 9.13], [1.551, 0.898, 5.828], [-1.553, 4.476, 1.319], [-1.584, 4.458, 3.262], [-0.0, 3.575, 3.899], [0.0, 3.545, 0.663], [-1.558, 4.475, 6.495], [-1.553, 4.481, 8.443], [-0.0, 3.583, 9.116], [0.0, 3.579, 5.839], [3.102, 1.792, 1.312], [3.102, 1.831, 3.203], [4.652, 0.903, 3.887], [4.65, 0.933, 0.688], [3.102, 1.796, 6.498], [3.102, 1.791, 8.438], [4.651, 0.898, 9.13], [4.653, 0.898, 5.828], [1.553, 4.476, 1.319], [1.585, 4.458, 3.262], [3.102, 3.574, 3.89], [3.102, 3.542, 0.659], [1.558, 4.475, 6.495], [1.553, 4.481, 8.443], [3.102, 3.58, 9.119], [3.102, 3.579, 5.778], [-0.0, 1.789, 11.697], [-0.0, 1.792, 13.578], [1.552, 0.903, 14.284], [1.554, 0.933, 11.086], [-1.553, 4.476, 11.717], [-1.584, 4.458, 13.659], [-0.0, 3.575, 14.297], [0.0, 3.545, 11.061], [3.102, 1.792, 11.71], [3.102, 1.831, 13.6], [4.652, 0.903, 14.284], [4.65, 0.933, 11.086], [1.553, 4.476, 11.717], [1.585, 4.458, 13.659], [3.102, 3.574, 14.287], [3.102, 3.542, 11.056], [0.0, 1.791, 16.828], [0.0, 1.791, 18.725], [1.549, 0.896, 19.324], [1.552, 0.895, 16.234], [0.0, 1.791, 21.817], [0.0, 1.791, 23.721], [1.551, 0.896, 24.313], [1.548, 0.897, 21.218], [-1.545, 4.481, 16.84], [-1.548, 4.479, 18.735], [0.0, 3.58, 19.324], [0.0, 3.583, 16.234], [-1.549, 4.479, 21.806], [-1.517, 4.497, 23.699], [0.0, 3.581, 24.313], [0.0, 3.578, 21.218], [3.102, 1.784, 16.84], [3.102, 1.788, 18.735], [4.655, 0.896, 19.324], [4.652, 0.895, 16.234], [3.102, 1.788, 21.806], [3.102, 1.751, 23.699], [4.653, 0.896, 24.313], [4.656, 0.897, 21.218], [1.545, 4.481, 16.84], [1.548, 4.479, 18.735], [3.102, 3.582, 19.32], [3.102, 3.582, 16.295], [1.549, 4.479, 21.806], [1.517, 4.497, 23.699], [3.102, 3.582, 24.321], [3.102, 3.582, 21.221], [0.0, 1.791, 26.807], [0.0, 1.791, 28.704], [1.549, 0.896, 29.303], [1.552, 0.895, 26.213], [-1.545, 4.481, 26.819], [-1.548, 4.479, 28.714], [0.0, 3.58, 29.303], [0.0, 3.583, 26.213], [3.102, 1.784, 26.819], [3.102, 1.788, 28.714], [4.655, 0.896, 29.303], [4.652, 0.895, 26.213], [1.545, 4.481, 26.819], [1.548, 4.479, 28.714], [3.102, 3.582, 29.299], [3.102, 3.582, 26.274]]}, "superlattice_after_relaxing": {"cell_A": [[6.204, 0.0, 0.0], [-3.102, 5.373, 0.0], [0.0, 0.0, 30.565]], "symbols": ["Al", "N", "Ga", "N", "Ga", "N", "Ga", "N", "Ga", "N", "Ga", "N", "Ga", "N", "Ga", "N", "Al", "N", "Ga", "N", "Ga", "N", "Ga", "N", "Ga", "N", "Al", "N", "Ga", "N", "Ga", "N", "Al", "N", "Ga", "N", "Ga", "N", "Ga", "N", "Al", "N", "Ga", "N", "Ga", "N", "Al", "N", "Al", "N", "Al", "N", "Al", "N", "Al", "N", "Al", "N", "Al", "N", "Al", "N", "Al", "N", "Al", "N", "Al", "N", "Al", "N", "Al", "N", "Al", "N", "Al", "N", "Al", "N", "Ga", "N", "Al", "N", "Al", "N", "Al", "N", "Al", "N", "Al", "N", "Al", "N", "Al", "N", "Al", "N"], "positions_A": [[-0.0, 1.789, 1.282], [-0.0, 1.791, 3.171], [1.552, 0.903, 3.868], [1.553, 0.933, 0.665], [-0.0, 1.788, 6.498], [-0.0, 1.788, 8.45], [1.554, 0.897, 9.123], [1.55, 0.898, 5.821], [-1.554, 4.475, 1.302], [-1.585, 4.457, 3.254], [-0.0, 3.574, 3.881], [0.0, 3.545, 0.645], [-1.558, 4.475, 6.481], [-1.553, 4.48, 8.442], [-0.0, 3.583, 9.111], [-0.0, 3.578, 5.833], [3.102, 1.793, 1.289], [3.102, 1.832, 3.19], [4.652, 0.903, 3.868], [4.651, 0.933, 0.665], [3.102, 1.796, 6.484], [3.102, 1.791, 8.438], [4.65, 0.897, 9.123], [4.654, 0.898, 5.821], [1.554, 4.475, 1.302], [1.585, 4.457, 3.254], [3.102, 3.573, 3.873], [3.102, 3.542, 0.632], [1.558, 4.475, 6.481], [1.553, 4.48, 8.442], [3.102, 3.58, 9.114], [3.102, 3.578, 5.772], [0.0, 1.789, 11.694], [0.0, 1.791, 13.584], [1.552, 0.903, 14.289], [1.554, 0.933, 11.091], [-1.553, 4.476, 11.717], [-1.586, 4.457, 13.671], [0.0, 3.574, 14.3], [0.0, 3.546, 11.068], [3.102, 1.792, 11.707], [3.102, 1.832, 13.609], [4.652, 0.903, 14.289], [4.65, 0.933, 11.091], [1.553, 4.476, 11.717], [1.586, 4.457, 13.671], [3.102, 3.573, 14.294], [3.102, 3.542, 11.063], [0.0, 1.79, 16.843], [0.0, 1.79, 18.728], [1.551, 0.895, 19.326], [1.55, 0.898, 16.25], [0.0, 1.791, 21.822], [0.0, 1.792, 23.722], [1.55, 0.896, 24.326], [1.55, 0.896, 21.215], [-1.557, 4.474, 16.827], [-1.554, 4.476, 18.722], [0.0, 3.582, 19.323], [0.0, 3.578, 16.257], [-1.548, 4.479, 21.816], [-1.516, 4.497, 23.703], [-0.0, 3.582, 24.328], [0.0, 3.58, 21.213], [3.102, 1.797, 16.833], [3.102, 1.793, 18.725], [4.654, 0.895, 19.326], [4.654, 0.898, 16.25], [3.102, 1.788, 21.816], [3.102, 1.752, 23.703], [4.654, 0.896, 24.326], [4.654, 0.896, 21.215], [1.557, 4.474, 16.827], [1.554, 4.476, 18.722], [3.102, 3.582, 19.331], [3.102, 3.577, 16.198], [1.548, 4.479, 21.816], [1.516, 4.497, 23.703], [3.102, 3.582, 24.338], [3.102, 3.582, 21.223], [-0.0, 1.79, 26.828], [-0.0, 1.789, 28.721], [1.552, 0.899, 29.336], [1.551, 0.896, 26.221], [-1.544, 4.483, 26.842], [-1.547, 4.483, 28.732], [0.0, 3.58, 29.327], [-0.0, 3.583, 26.225], [3.102, 1.782, 26.838], [3.102, 1.785, 28.725], [4.652, 0.899, 29.336], [4.653, 0.896, 26.221], [1.544, 4.483, 26.842], [1.547, 4.483, 28.732], [3.102, 3.579, 29.315], [3.102, 3.583, 26.287]]}, "run_times": ["r²SCAN+rVV10 relaxation of a strained layer in VASP, 2 runs (32 atoms): 509 to 1,366 s each on 16 vCPUs (AMD EPYC).", "r²SCAN and HSE06 levels of a strained layer in VASP, 2 runs (32 atoms): 854 to 1,935 s each on 16 vCPUs (AMD EPYC, Intel Xeon).", "r²SCAN levels of a strained layer, without and with spin–orbit coupling, in VASP, 2 runs (32 atoms): 320 to 1,033 s each on 16 vCPUs (AMD EPYC).", "r²SCAN relaxation of the superlattice in VASP, 2 runs (96 atoms): 735 to 994 s each on 60 vCPUs (AMD EPYC, Intel Xeon)."]}